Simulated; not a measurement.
{"formula": "K2Nd2IrO7", "space_group": "R-3c", "property": "Mössbauer parameters", "of": {"nucleus": "193Ir"}, "method": {"name": "r²SCAN", "program": "our DFT code", "known_error": "These runs use our DFT code's usual PAW data, as the ground state did."}, "notes": ["The hyperfine field rests on the calculated magnetic order, leaves out its orbital and dipolar parts, which can be as large, and isn't given as a value. It has hardly been tested at this nucleus, and may be several times off.", "Spin–orbit coupling is left out, which can move the gradients at and beside Ir. In our tests it moved some heavy elements' by next to nothing, and Bi's in Bi₂Se₃ by over half.", "The gradients are those of the magnetic state, whose order, uneven filling of the orbitals or slight distortion can give a site a gradient or an asymmetry that the structure's symmetry forbids.", "The gradient at Ir depends on how its open d shell is filled, which spin–orbit coupling, left out here, can change. In our tests on four salts of Fe with nearly degenerate d orbitals, the splittings were mostly 1.6 to 3 times too large.", "The remaining notes are on the crystal's structure and ground state.", "Nd is calculated as trivalent, with its 4f electrons held in the core, so their moment and levels are left out. Its PAW file is pslibrary's, regenerated with an added f projector that was set by agreement with VASP.", "With spin–orbit coupling a gap in r²SCAN is usually too narrow, so it needn't be nearer the real one than the gap without.", "The ground state's values with spin–orbit coupling are our DFT code's without it, plus the changes that VASP finds in r²SCAN, since our DFT code can't add it with our PAW files that hold 4f electrons in the core.", "The magnetic orders were compared without spin–orbit coupling, which is strong on Ir, and can change which is lowest.", "r²SCAN can choose the wrong magnetic order, or give one to a crystal that really has none."], "caution": "The crystal's structure or ground state is in some doubt; see the notes after the results.", "structure": {"cell": {"a": 5.67, "c": 38.152}, "sites": [["K", "12c", 0, 0, 0.0869], ["Nd", "12c", 0, 0, 0.191], ["Ir", "6b", 0, 0, 0], ["O", "6a", 0, 0, 0.25], ["O", "36f", 0.0135, 0.4306, 0.1939]], "relaxed_in": "r²SCAN", "starting_structure": "a calculated one from the Materials Project"}, "values": {"sites": {"Ir": {"isomer_shift_mm_per_s": 1.07, "quadrupole_splitting_mm_per_s": 0.96, "Vzz_1e21_V_per_m2": 6.21, "asymmetry": 0.03, "Vzz_axis": "along c", "contact_hyperfine_field_T": null}}}, "ground_state": {"method": "r²SCAN", "program": "our DFT code", "energy_above_hull_meV_per_atom": 0, "magnetic_order_without_4f_moments": "antiferromagnetic"}, "notes_on_the_results": {"notes": ["The parameters are for atoms at rest. Velocities are for the γ ray of 73 keV. The splitting has the sign of eQVzz, for the ground level's tabulated quadrupole moment Q of +751 mb (Stone, IAEA, INDC(NDS)-0833, 2021).", "At Ir the calculation gives a contact hyperfine field of size 85.1 T.", "By Löwdin's projections in our DFT code, Ir's d orbitals hold 6.56 electrons, and dxy + dx²−y² − (dxz + dyz)/2 − dz² is −0.09, with z along the axis of Vzz. These counts move charge from anions to cations, so they compare only between sites with like neighbours, and to about 0.03 electron. A positive imbalance makes Vzz more positive, but uneven p orbitals, which aren't counted, often outweigh it.", "The isomer shift is against Ir metal, from the density at the nucleus by a straight line that is fitted to the measured shifts of 7 sites. So few sites make the known error itself unsure, and five of them are complex ions, which we calculated in salts of our own choice. Any hyperfine field from the 4f moments of Nd is left out.", "The remaining notes are on the crystal's structure and ground state.", "The ground state's band edges weren't searched for again with spin–orbit coupling, so its gap with that may be too wide.", "Without a U, the gap in r²SCAN of a compound with moments on an open d shell can be several times too narrow."]}, "run_times": {"this_property": ["Our DFT code, r²SCAN single point with electric field gradients (48 atoms, 72 k-points, spin-polarised): 71 s on 16 vCPUs (AMD EPYC).", "Our DFT code, r²SCAN single point (48 atoms, 72 k-points, spin-polarised): 1.8 min on 16 vCPUs (AMD EPYC).", "Together these used 48 vCPU-minutes."]}}